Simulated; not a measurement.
{"formula": "Mn2Ti3V(PO4)6", "space_group": "P1", "property": "band gap", "method": {"name": "HSE06, without phonons or spin–orbit coupling", "program": "dft", "known_error": "In our tests on 44 magnetic insulators of 3d metals, HSE06 missed the measured gap, mostly an edge of absorption, by 0.7 eV on average, and was usually too wide."}, "notes": ["Whether the gap is direct is judged in the zone of the magnetic cell, which is twice as large as the crystal's primitive cell and folds its bands.", "HSE06 can hold up moments and open a false gap in a compound that is really a metal, as many with one d electron or a mixed valence are.", "The remaining notes are on the crystal's structure and ground state.", "r²SCAN+U can choose the wrong magnetic order, or give one to a crystal that really has none.", "With a U, an order of the d orbitals can distort a crystal far more than it really does."], "caution": "The crystal's structure or ground state is in some doubt; see the notes after the results.", "structure": {"cell": {"a": 8.551, "b": 8.566, "c": 8.581, "alpha": 60.19, "beta": 60.33, "gamma": 60.32}, "sites": [["Mn", "1a", 0, 0, 0], ["Mn", "1a", 0.4985, 0.4999, 0.4966], ["Ti", "1a", 0.146, 0.1474, 0.1464], ["Ti", "1a", 0.3563, 0.3589, 0.3569], ["Ti", "1a", 0.8524, 0.8545, 0.8531], ["V", "1a", 0.6413, 0.6407, 0.6397], ["P", "1a", 0.0372, 0.4563, 0.7523], ["P", "1a", 0.2497, 0.9575, 0.5458], ["P", "1a", 0.4538, 0.7541, 0.0374], ["P", "1a", 0.5458, 0.2512, 0.9563], ["P", "1a", 0.7517, 0.0384, 0.4548], ["P", "1a", 0.9554, 0.5468, 0.2488], ["O", "1a", 0.0088, 0.385, 0.1807], ["O", "1a", 0.0605, 0.2625, 0.9158], ["O", "1a", 0.0858, 0.9337, 0.7388], ["O", "1a", 0.1113, 0.5152, 0.3075], ["O", "1a", 0.1827, 0.0101, 0.3834], ["O", "1a", 0.2296, 0.4497, 0.5911], ["O", "1a", 0.2595, 0.9175, 0.0638], ["O", "1a", 0.3079, 0.1136, 0.5143], ["O", "1a", 0.3834, 0.1846, 0.007], ["O", "1a", 0.4112, 0.7651, 0.5514], ["O", "1a", 0.4471, 0.5924, 0.2301], ["O", "1a", 0.4861, 0.6998, 0.8797], ["O", "1a", 0.5139, 0.3088, 0.1123], ["O", "1a", 0.5524, 0.4128, 0.7634], ["O", "1a", 0.5902, 0.2308, 0.4481], ["O", "1a", 0.6145, 0.8221, 0.989], ["O", "1a", 0.6962, 0.8802, 0.4867], ["O", "1a", 0.7395, 0.0877, 0.932], ["O", "1a", 0.7629, 0.5518, 0.4086], ["O", "1a", 0.8198, 0.9887, 0.6153], ["O", "1a", 0.8802, 0.4901, 0.6934], ["O", "1a", 0.9152, 0.0634, 0.2615], ["O", "1a", 0.9329, 0.7406, 0.0847], ["O", "1a", 0.9872, 0.6167, 0.8202]], "relaxed_in": "r²SCAN+U (U = 1.7 eV on Mn, 1.4 eV on Ti and 1 eV on V)", "starting_structure": "a calculated one from the Materials Project"}, "values": {"band_gap_eV": 1.65, "gap_type": "direct", "least_direct_gap_eV": 1.65, "sizes_of_the_largest_moments_within_atomic_spheres_μB": {"Mn": 4.37, "V": 1.53, "Ti": 0.69}}, "ground_state": {"method": "r²SCAN+U", "program": "dft", "energy_above_hull_meV_per_atom": 0, "band_gap_eV": 0.81, "magnetic_order": "antiferromagnetic", "kind_of_order_is_decided_in_this_method": false}, "notes_on_the_results": {"notes": ["The remaining notes are on the crystal's structure and ground state.", "The crystal's structure is within 0.1 Å of space group R3.", "The crystal's relaxation began in space group R3 with 36 atoms in the primitive cell, and didn't keep that symmetry.", "The magnetic order is undecided, since the lowest states are too close to rank with confidence."]}, "run_times": {"this_property": ["HSE06 single point with band energies (72 atoms, 4 k-points, bands at 4 k-points, spin-polarised): 3.2 min on 32 vCPUs (AMD EPYC)."]}}